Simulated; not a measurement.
{"formula": "Ba2Sr3Pd2", "space_group": "C2/m", "property": "electric field gradients and quadrupole couplings", "method": {"name": "r²SCAN", "program": "our DFT code", "known_error": "In our tests on 74 crystals, 83 quadrupole couplings of various elements lay typically 10% from the measured ones, and within 25% four times in five, though small ones can be far off."}, "notes": ["The gradients are for atoms at rest. Vzz is the tensor's principal value of largest size. A coupling is the size of eQVzz/h, for the isotope's tabulated quadrupole moment Q (Stone, IAEA, INDC(NDS)-0833, 2021). A site's number counts its element's sites in the structure's order.", "The gradient at Pd is what is left of large parts that cancel. In our repeats of gradients over 0.3 × 10²¹ V/m² that passed our other checks, our DFT code's and VASP's sizes differed by over a quarter at 3 of 36 sites of Pd and 12 of 55 of Pt."], "caution": "Some of these results are doubtful; see the notes after them.", "structure": {"cell": {"a": 14.311, "b": 4.297, "c": 10.359, "beta": 117.07}, "sites": [["Ba", "4i", 0.3217, 0, 0.2053], ["Sr", "2a", 0, 0, 0], ["Sr", "4i", 0.1239, 0, 0.4207], ["Pd", "4i", 0.3247, 0, 0.7557]], "relaxed_in": "r²SCAN", "starting_structure": "a calculated one from the Alexandria database"}, "values": {"sites": {"Ba": {"Vzz_1e21_V_per_m2": -4.33, "asymmetry": 0.99, "isotope": "137Ba", "quadrupole_coupling_size_MHz": 24.7, "highest_NQR_line_MHz": 14.2}, "Sr1": {"Vzz_1e21_V_per_m2": 5.38, "asymmetry": 0.28, "isotope": "87Sr", "quadrupole_coupling_size_MHz": 39.7, "highest_NQR_line_MHz": 6.57}, "Sr2": {"Vzz_1e21_V_per_m2": 1.53, "asymmetry": 0.12, "isotope": "87Sr", "quadrupole_coupling_size_MHz": 11.3, "highest_NQR_line_MHz": 1.88}, "Pd": {"Vzz_1e21_V_per_m2": -5.4, "asymmetry": 0.68, "isotope": "105Pd", "quadrupole_coupling_size_MHz": 86.2, "highest_NQR_line_MHz": 24.0}}}, "ground_state": {"method": "r²SCAN", "program": "our DFT code", "energy_above_hull_meV_per_atom": 33, "magnetic_order": "none"}, "notes_on_the_results": {"notes": ["At Sr1, Sr2 and Pd, a coarser mesh of k-points may change the gradient by up to a quarter, or by 0.04 × 10²¹ V/m² where it is small.", "Where the asymmetry is near 1, Vzz's sign and axis say little."]}, "run_times": {"this_property": ["Our DFT code, r²SCAN single point with electric field gradients, 2 runs (7 atoms): 15 s (735 k-points) and 31 s (1,470 k-points) on 16 vCPUs (AMD EPYC)."]}}